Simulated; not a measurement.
{"material": "amorphous SiO₂/largely crystalline HfO₂ with an oxide layer of 75% Ge and 25% Ba", "family": "dipole layers between amorphous silica and largely crystalline hafnia", "design": {"dopant": "Ba", "codopant": "Ge", "share": 75}, "added_cations_1e14_per_cm2": {"Ba": 1.81, "Ge": 5.44}, "method": "Learned potentials made this structure. NEP89 quenched the two films, and PET-MAD relaxed them, and then, with every mass set to 25 u, melted the middle of the stack at 5000 K, held it at 3200 K for 4.5 ps, cooled it to 1400 K in 9 ps and then to 100 K, and relaxed it. r²SCAN at 500 eV (PAW, Γ point, dipole correction) then relaxed it for up to 12 steps, towards 0.12 eV/Å. Atoms tagged 0 stayed where the potentials put them, and those tagged 2 moved as one body. The undoped stacks' and crystalline oxides' values were calculated beforehand in the DFT code, with the same PAW files. A threshold shift is the vacuum step of a blank, which is the same stack with a layer of HfO₂, less this stack's.", "check_against_measurements": "This method missed its check: for six elements, differences between mean shifts were 0.32 V off, where 0.25 was allowed and predicting no change gives 0.44. That supports a large change's direction, and not its size. The other quantities are unchecked. No measured shift was compared for Ba. No measured shift was compared for Ge.", "limits": "There is no silicon channel, gate metal or fixed charge, and the layer was put at the interface by hand. The potentials have no explicit long-range electrostatics. PET-MAD's energies favour large dipoles more than r²SCAN's do, so it probably exaggerates differences between layers. The slab's free faces can set its gap. The melt's height is fixed by an assumed volume for each oxide, which the added thickness mostly repeats.", "note": "This is one small glass. Its step scatters from glass to glass by 0.6 to 1.2 V, depending on the layer, so only the mean of many is a prediction. A state's shares are as the DFT code divides it among the atoms, and another division would give other shares.", "zero_of_the_shifts": "The blank only adds HfO₂ to HfO₂, which should shift nothing, yet its vacuum step lies 0.26 ± 0.05 V from that of the stack with no layer, for an unknown cause. So the zero of these shifts is unsure by about that much, and those from the blank were mostly more negative than the measured ones.", "threshold_shift_of_all_cells_V": {"mean": -0.513, "standard_error": 0.077, "cells": 126, "mean_from_the_stack_with_no_layer": -0.243}, "r2SCAN": {"vacuum_step_hafnia_less_silica_eV": -1.105, "slab_gap_eV": 3.708, "highest_filled_state_shares": {"O": 0.95, "Si": 0.0, "Hf": 0.04, "Ge": 0.0, "Ba": 0.0}, "lowest_empty_state_shares": {"O": 0.6, "Si": 0.03, "Hf": 0.12, "Ge": 0.23, "Ba": 0.02}, "threshold_shift_V": -0.839, "largest_force_left_eV_per_angstrom": 0.067, "dopants": {"Ba": {"effective_coordination_number": 5.42, "oxygen_bond_angstrom": 2.763, "share_of_its_oxygens_on_Si": 0.54, "share_of_its_oxygens_on_Hf": 0.38}, "Ge": {"effective_coordination_number": 4.04, "oxygen_bond_angstrom": 1.774, "share_of_its_oxygens_on_Si": 0.26, "share_of_its_oxygens_on_Hf": 0.47}}, "Si_O_Si_bridges": 45, "oxygens_on_one_Si": 7, "O_O_bonds": 0}, "structure_from_the_learned_potentials": {"cell_angstrom": [10.5, 10.5, 29.0], "elements": "O O O O O Si Si O Si Si Si Si O O O O O O Si O O O Si O Si Si O Si Si O O O O O O Si O O O O Si O O O O Si Si Si O O O Si Si Si O O O O O O O Si O O O Si O O Si Si O O Hf Hf O Hf Hf O Hf O O O O O Hf O O O O Hf O O Hf Hf Hf Hf Hf O Hf O O Hf Hf O O O O O O O O Hf O O Hf O Hf O O O O O Hf O O Hf O O O O O Hf O O O O Hf O Hf O O O Hf O Ge O O O Ge O O O Ge Ba Ba Ge O Ge O O O O O O O Ge", "tags": "1110001010101101001111000100110001011100111010110101001111011100011100002121211222111211111221211111222121112222222222212111111221222111211212221111111111111111111111", "positions_angstrom": [[7.775, 0.427, 10.126], [1.156, 7.973, 9.412], [8.545, 9.428, 12.46], [3.056, 2.138, 5.257], [9.836, 2.84, 7.55], [6.588, 8.017, 8.507], [9.134, 8.06, 11.491], [6.633, 6.939, 7.303], [2.726, 8.24, 9.267], [5.746, 5.693, 6.815], [5.287, 3.781, 11.28], [9.728, 3.36, 5.996], [9.582, 9.233, 10.315], [2.698, 3.357, 14.012], [7.892, 8.933, 8.352], [1.442, 2.238, 12.02], [4.562, 0.267, 6.425], [6.863, 2.815, 7.49], [6.391, 6.707, 11.393], [9.787, 3.735, 11.72], [5.908, 3.043, 12.61], [6.291, 7.425, 9.956], [1.737, 2.535, 6.091], [1.404, 1.349, 7.167], [3.181, 6.99, 6.67], [0.426, 6.568, 9.776], [0.522, 5.616, 8.499], [4.098, 9.515, 7.291], [8.093, 0.3, 11.715], [4.006, 9.248, 13.276], [2.936, 9.624, 8.443], [5.341, 8.984, 8.18], [10.031, 4.957, 6.121], [9.442, 1.236, 12.013], [1.696, 6.51, 6.269], [10.482, 2.302, 11.288], [3.396, 8.338, 10.751], [2.529, 7.138, 12.999], [3.284, 7.019, 8.305], [5.412, 4.876, 8.176], [2.905, 2.757, 12.521], [0.262, 1.894, 9.737], [6.133, 5.134, 11.163], [1.871, 3.975, 6.86], [3.666, 3.886, 11.588], [6.883, 3.196, 5.895], [1.055, 6.574, 12.507], [2.949, 3.373, 15.652], [3.531, 8.483, 6.168], [4.05, 4.127, 18.332], [0.426, 2.668, 5.135], [3.761, 8.006, 12.279], [5.512, 3.273, 8.29], [0.095, 1.511, 8.123], [9.452, 6.817, 10.336], [7.781, 7.18, 12.023], [1.287, 5.949, 11.034], [10.495, 7.828, 12.491], [6.562, 4.777, 5.766], [3.919, 1.466, 12.443], [6.675, 0.655, 12.404], [8.734, 9.993, 9.179], [9.449, 0.382, 8.025], [4.343, 6.039, 6.09], [8.344, 2.953, 5.288], [5.468, 1.528, 13.005], [5.487, 2.944, 9.886], [5.119, 7.124, 12.353], [0.892, 5.282, 6.961], [4.426, 1.811, 6.048], [4.299, 2.592, 7.471], [5.72, 2.302, 5.2], [7.53, 1.738, 23.435], [0.619, 2.74, 19.768], [2.278, 0.594, 23.854], [0.581, 8.198, 19.663], [4.03, 1.744, 23.434], [5.852, 9.359, 20.274], [9.345, 0.066, 18.151], [2.274, 5.848, 23.862], [0.527, 2.998, 21.856], [9.278, 8.288, 23.804], [6.476, 8.726, 17.903], [0.838, 9.979, 17.937], [4.036, 2.824, 19.801], [5.782, 0.594, 23.858], [5.714, 6.897, 19.909], [3.996, 6.648, 18.004], [2.363, 1.698, 19.19], [7.496, 2.584, 19.744], [8.834, 8.55, 17.989], [0.525, 5.523, 22.047], [4.025, 6.998, 23.432], [2.574, 0.398, 17.469], [9.278, 9.655, 22.325], [5.714, 5.441, 18.505], [7.633, 7.906, 19.67], [5.839, 4.154, 20.222], [9.547, 5.512, 18.612], [9.453, 6.888, 20.09], [9.275, 5.846, 23.865], [0.527, 1.741, 23.435], [5.779, 9.659, 22.329], [5.646, 1.586, 20.021], [5.777, 5.85, 23.861], [2.21, 9.305, 20.276], [7.49, 0.926, 18.412], [2.318, 4.112, 20.232], [7.53, 0.273, 22.037], [5.777, 3.036, 23.809], [9.278, 3.032, 23.817], [2.277, 9.662, 22.326], [2.274, 8.289, 23.798], [0.526, 8.249, 21.845], [7.528, 6.995, 23.434], [0.526, 0.276, 22.039], [9.277, 4.405, 22.342], [7.537, 2.996, 21.856], [5.774, 8.29, 23.804], [3.176, 9.83, 15.776], [4.028, 8.25, 21.846], [0.59, 4.105, 18.349], [2.298, 5.37, 18.418], [2.291, 6.829, 19.908], [6.21, 5.589, 16.275], [5.725, 0.003, 18.659], [0.634, 6.693, 18.093], [7.532, 8.245, 21.848], [4.026, 5.522, 22.049], [9.849, 1.75, 16.939], [4.031, 0.276, 22.042], [5.777, 4.41, 22.339], [2.279, 3.035, 23.809], [9.491, 1.617, 19.652], [9.133, 4.097, 20.084], [6.707, 3.473, 17.996], [0.526, 6.997, 23.431], [8.954, 4.63, 16.578], [3.922, 8.027, 19.73], [9.276, 0.589, 23.855], [9.35, 9.484, 20.142], [7.529, 5.522, 22.048], [2.274, 4.408, 22.338], [4.029, 2.998, 21.852], [9.661, 4.32, 13.391], [8.16, 5.043, 13.975], [7.642, 6.162, 18.458], [8.493, 10.134, 16.096], [7.804, 5.679, 15.602], [9.845, 2.918, 14.465], [4.612, 3.478, 15.673], [0.499, 5.458, 13.551], [4.645, 9.871, 14.83], [10.283, 10.327, 14.346], [4.042, 6.621, 15.37], [7.563, 8.693, 16.474], [2.42, 4.772, 16.297], [8.968, 2.886, 16.022], [5.917, 8.8, 15.374], [4.858, 1.399, 17.38], [5.28, 0.991, 14.538], [7.286, 2.505, 15.597], [8.304, 7.344, 15.581], [3.888, 9.634, 18.397], [2.337, 2.025, 16.293], [5.845, 2.676, 16.618]]}, "structure_after_r2SCAN": {"cell_angstrom": [10.5, 10.5, 29.0], "elements": "O O O O O Si Si O Si Si Si Si O O O O O O Si O O O Si O Si Si O Si Si O O O O O O Si O O O O Si O O O O Si Si Si O O O Si Si Si O O O O O O O Si O O O Si O O Si Si O O Hf Hf O Hf Hf O Hf O O O O O Hf O O O O Hf O O Hf Hf Hf Hf Hf O Hf O O Hf Hf O O O O O O O O Hf O O Hf O Hf O O O O O Hf O O Hf O O O O O Hf O O O O Hf O Hf O O O Hf O Ge O O O Ge O O O Ge Ba Ba Ge O Ge O O O O O O O Ge", "tags": "1110001010101101001111000100110001011100111010110101001111011100011100002121211222111211111221211111222121112222222222212111111221222111211212221111111111111111111111", "positions_angstrom": [[7.874, 0.418, 10.149], [1.176, 7.97, 9.424], [8.725, 9.41, 12.471], [3.056, 2.138, 5.257], [9.836, 2.84, 7.55], [6.588, 8.017, 8.507], [9.218, 8.03, 11.514], [6.633, 6.939, 7.303], [2.74, 8.238, 9.262], [5.746, 5.693, 6.815], [5.441, 3.745, 11.254], [9.728, 3.36, 5.996], [9.619, 9.17, 10.28], [2.897, 3.2, 13.93], [7.892, 8.933, 8.352], [1.632, 2.169, 11.916], [4.562, 0.267, 6.425], [6.863, 2.815, 7.49], [6.489, 6.647, 11.354], [10.002, 3.704, 11.607], [6.048, 3.005, 12.583], [6.319, 7.396, 9.942], [1.737, 2.535, 6.091], [1.404, 1.349, 7.167], [3.181, 6.99, 6.67], [0.483, 6.546, 9.791], [0.522, 5.616, 8.499], [4.098, 9.515, 7.291], [8.269, 0.276, 11.723], [4.3, 9.219, 13.1], [2.936, 9.624, 8.443], [5.341, 8.984, 8.18], [10.031, 4.957, 6.121], [9.63, 1.196, 11.973], [1.696, 6.51, 6.269], [10.654, 2.252, 11.239], [3.467, 8.318, 10.708], [2.632, 7.181, 12.99], [3.284, 7.019, 8.305], [5.412, 4.876, 8.176], [3.091, 2.681, 12.421], [0.376, 1.853, 9.693], [6.35, 5.059, 11.11], [1.871, 3.975, 6.86], [3.823, 3.877, 11.558], [6.883, 3.196, 5.895], [1.187, 6.559, 12.493], [3.255, 3.177, 15.539], [3.531, 8.483, 6.168], [4.426, 3.891, 18.138], [0.426, 2.668, 5.135], [3.884, 7.952, 12.211], [5.512, 3.273, 8.29], [0.095, 1.511, 8.123], [9.524, 6.756, 10.396], [7.82, 7.215, 12.021], [1.411, 5.948, 11.009], [10.605, 7.789, 12.482], [6.562, 4.777, 5.766], [4.108, 1.4, 12.307], [6.867, 0.627, 12.416], [8.767, 9.965, 9.174], [9.449, 0.382, 8.025], [4.343, 6.039, 6.09], [8.344, 2.953, 5.288], [5.624, 1.477, 12.943], [5.567, 2.898, 9.863], [5.153, 6.94, 12.276], [0.892, 5.282, 6.961], [4.426, 1.811, 6.048], [4.299, 2.592, 7.471], [5.72, 2.302, 5.2], [7.925, 1.469, 23.228], [1.002, 2.495, 19.57], [2.672, 0.325, 23.648], [0.958, 7.944, 19.478], [4.424, 1.476, 23.228], [6.26, 9.104, 20.06], [9.706, -0.172, 17.939], [2.669, 5.579, 23.656], [0.922, 2.729, 21.649], [9.672, 8.019, 23.597], [6.807, 8.476, 17.679], [1.188, 9.752, 17.715], [4.429, 2.576, 19.601], [6.177, 0.325, 23.651], [6.093, 6.648, 19.722], [4.358, 6.423, 17.831], [2.744, 1.454, 19.019], [7.871, 2.334, 19.541], [9.172, 8.325, 17.774], [0.92, 5.254, 21.841], [4.42, 6.729, 23.226], [2.928, 0.158, 17.325], [9.673, 9.386, 22.119], [6.082, 5.211, 18.316], [8.004, 7.669, 19.46], [6.229, 3.894, 20.013], [9.916, 5.274, 18.426], [9.821, 6.641, 19.892], [9.67, 5.577, 23.658], [0.921, 1.472, 23.229], [6.173, 9.39, 22.123], [6.031, 1.332, 19.834], [6.172, 5.581, 23.655], [2.587, 9.063, 20.056], [7.86, 0.686, 18.212], [2.707, 3.855, 20.031], [7.924, 0.004, 21.83], [6.171, 2.767, 23.603], [9.673, 2.764, 23.611], [2.671, 9.393, 22.119], [2.669, 8.02, 23.592], [0.921, 7.98, 21.639], [7.923, 6.726, 23.228], [0.921, 0.007, 21.833], [9.672, 4.136, 22.136], [7.931, 2.727, 21.65], [6.168, 8.021, 23.598], [3.483, 9.59, 15.628], [4.423, 7.981, 21.639], [0.961, 3.868, 18.162], [2.667, 5.134, 18.256], [2.67, 6.583, 19.741], [6.506, 5.379, 16.128], [6.102, -0.235, 18.467], [1.004, 6.465, 17.916], [7.927, 7.976, 21.641], [4.421, 5.253, 21.842], [10.182, 1.534, 16.704], [4.425, 0.007, 21.835], [6.172, 4.141, 22.133], [2.674, 2.766, 23.603], [9.883, 1.373, 19.423], [9.514, 3.844, 19.882], [7.075, 3.228, 17.784], [0.92, 6.728, 23.225], [9.273, 4.428, 16.391], [4.303, 7.781, 19.526], [9.671, 0.32, 23.649], [9.736, 9.231, 19.929], [7.924, 5.253, 21.842], [2.669, 4.14, 22.132], [4.424, 2.729, 21.646], [9.899, 4.225, 13.288], [8.357, 4.868, 13.816], [8.014, 5.926, 18.251], [8.85, 9.931, 15.9], [8.092, 5.483, 15.463], [10.151, 2.796, 14.298], [4.916, 3.301, 15.508], [0.688, 5.404, 13.515], [4.946, 9.724, 14.688], [10.675, 10.257, 14.214], [4.355, 6.422, 15.217], [7.904, 8.502, 16.262], [2.749, 4.583, 16.175], [9.258, 2.68, 15.84], [6.252, 8.673, 15.155], [5.208, 1.18, 17.215], [5.42, 0.908, 14.46], [7.59, 2.28, 15.383], [8.592, 7.137, 15.369], [4.267, 9.409, 18.219], [2.68, 1.812, 16.171], [6.156, 2.464, 16.421]]}, "run_times": ["melt and quench of 2 cells with the learned potential PET-MAD, 64 runs (166 atoms): 2,185 to 6,612 s each on 4 vCPUs (AMD EPYC, Intel Xeon).", "r²SCAN relaxation, 128 runs (166 atoms): 106 to 1,053 s each on 16 vCPUs (AMD EPYC, Intel Xeon).", "HSE06 single point, 4 runs (166 atoms): 388 to 528 s each on 16 vCPUs (AMD EPYC)."]}